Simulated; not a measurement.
{"formula": "ZrS", "space_group": "P6_3/mmc", "property": "electric field gradients and quadrupole couplings", "method": {"name": "r²SCAN", "program": "dft", "known_error": "In our tests on 74 crystals, 83 quadrupole couplings of various elements lay typically 10% from the measured ones, and within 25% four times in five, though small ones can be far off."}, "notes": ["The gradients are for atoms at rest. Vzz is the tensor's principal value of largest size. A coupling is the size of eQVzz/h, for the isotope's tabulated quadrupole moment Q (Stone, IAEA, INDC(NDS)-0833, 2021)."], "caution": "Some of these results are doubtful; see the notes after them.", "values": {"sites": {"Zr": {"Vzz_1e21_V_per_m2": -1.67, "asymmetry": 0.0, "isotope": "91Zr", "quadrupole_coupling_size_MHz": 7.11, "highest_NQR_line_MHz": 2.13}, "S": {"Vzz_1e21_V_per_m2": 3.16, "asymmetry": 0.0, "Vzz_axis": "along c", "isotope": "33S", "quadrupole_coupling_size_MHz": 5.3, "highest_NQR_line_MHz": 2.65}}}, "structure": {"cell": {"a": 3.403, "c": 7.069}, "sites": [["Zr", "2a", 0, 0, 0], ["S", "2c", "1/3", "2/3", 0.25]], "relaxed_in": "r²SCAN", "starting_structure": "a guess, made by putting other elements into a known structure and scaling its cell"}, "ground_state": {"method": "r²SCAN", "program": "dft", "energy_above_hull_meV_per_atom": 104, "magnetic_order": "none"}, "notes_on_the_results": {"notes": ["By Löwdin's projections, S's p orbital along the axis of Vzz holds 1.50 electrons, and the two across it 1.55 each on average. These counts move charge from anions to cations, so they compare only between sites with like neighbours, and to about 0.03 electron. In our tests an imbalance of under 0.2 electron followed the gradient poorly.", "At Zr, a coarser mesh of k-points may change the gradient by up to a quarter, or by 0.04 × 10²¹ V/m² where it is small.", "The remaining notes are on the crystal's structure and ground state.", "The crystal's relaxation began in space group Pnma with 8 atoms in the primitive cell, and ended within 0.03 Å of the higher symmetry of space group P6_3/mmc.", "The crystal lies 104 meV per atom above another structure of this formula, one built by analogy with a form of HfS, in space group P-6m2."]}, "run_times": {"this_property": ["r²SCAN single point with electric field gradients (4 atoms, 17,424 k-points): 11 s on 16 vCPUs (AMD EPYC).", "r²SCAN single point with electric field gradients (4 atoms, 6,912 k-points): 14 s on 4 vCPUs (AMD EPYC).", "r²SCAN single point (4 atoms, 4,000 k-points): 14 s on 4 vCPUs (AMD EPYC).", "Together these used 4.8 vCPU-minutes."]}}